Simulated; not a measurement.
{"formula": "AgNpO2(SeO3)", "space_group": "P-1", "property": "band gap", "method": {"name": "HSE06, without phonons or spin–orbit coupling", "program": "dft", "known_error": "We have no test on such magnets, and in our tests on four magnetic dioxides of actinides HSE06 missed the measured gap by 0.3 eV on average."}, "notes": ["The least direct gap is taken within one spin.", "Spin–orbit coupling, which is left out, splits a partly filled f shell, and may change this gap markedly.", "Coordinates of k are in the reciprocal axes of the conventional cell.", "The remaining notes are on the crystal's structure and ground state.", "A partly filled 5f shell has several states in r²SCAN, and a calculation can end in one that is up to 0.1 eV per atom above the lowest, with another gap and another ranking of the magnetic orders.", "The ground state's moments on neptunium are the spins alone, without the orbital moments that spin–orbit coupling brings. The real moments on neptunium, and their order, may be quite different, or they may vanish.", "r²SCAN puts the filled 5f levels of neptunium too high and the empty ones too low, so the real gap may be much wider than r²SCAN's, as it was by 1.5 to 2 eV in our tests of three dioxides.", "r²SCAN can choose the wrong magnetic order, or give one to a crystal that really has none."], "caution": "The crystal's structure or ground state is in some doubt; see the notes after the results.", "structure": {"cell": {"a": 7.15, "b": 8.384, "c": 8.364, "alpha": 89.5, "beta": 77.06, "gamma": 76.93}, "sites": [["Ag", "2i", 0.1108, 0.0974, 0.1014], ["Ag", "2i", 0.1898, 0.023, 0.5042], ["Np", "2i", 0.3829, 0.2846, 0.7635], ["Np", "2i", 0.4949, 0.7579, 0.7573], ["Se", "2i", 0.0919, 0.6321, 0.6166], ["Se", "2i", 0.152, 0.715, 0.1551], ["O", "2i", 0.0858, 0.1788, 0.7746], ["O", "2i", 0.1092, 0.5161, 0.7802], ["O", "2i", 0.1481, 0.255, 0.3289], ["O", "2i", 0.1997, 0.7855, 0.6591], ["O", "2i", 0.2175, 0.8311, 0.989], ["O", "2i", 0.2612, 0.7905, 0.2899], ["O", "2i", 0.3615, 0.2631, 0.9898], ["O", "2i", 0.4102, 0.3001, 0.5376], ["O", "2i", 0.4783, 0.9823, 0.7234], ["O", "2i", 0.4957, 0.4633, 0.2184]], "relaxed_in": "r²SCAN", "starting_structure": "a measured one from the Crystallography Open Database"}, "values": {"band_gap_eV": 3.83, "gap_type": "indirect, but nearly direct", "valence_top_at": "zone-boundary point k = (0.5, 0, 0)", "conduction_bottom_at": "zone-boundary point k = (0.5, 0.5, 0.5)", "least_direct_gap_eV": 3.85, "least_direct_gap_at": "zone-boundary point k = (0.5, 0, 0.5)", "band_gap_with_spin_orbit_eV": null}, "ground_state": {"method": "r²SCAN", "program": "dft", "energy_above_hull_meV_per_atom": 0, "band_gap_eV": 1.78, "band_gap_with_spin_orbit_eV": 1.6, "magnetic_order": "ferromagnetic", "kind_of_order_is_decided_in_this_method": false}, "notes_on_the_results": {"notes": ["Both edges belong to the majority spin.", "HSE06 with spin–orbit coupling isn't set up here for magnets. The change that the coupling makes in r²SCAN would leave a gap of 3.64 eV, but what it does to this partly filled shell there needn't hold in HSE06.", "The remaining notes are on the crystal's structure and ground state.", "One compound that might be among its lowest competing phases, Np₃O₄(SeO₃)₃ (from the Materials Project, space group Pbca, with 152 atoms in its primitive cell), went uncalculated, so the energy above the hull may be too low.", "The magnetic order is undecided, since the runs disagree on how the lowest states rank.", "The magnetic order is in doubt, since the runs that ranked the orders may have filled the orbitals differently.", "The ground state's band edges weren't searched for again with spin–orbit coupling, so its gap with that may be too wide."]}, "run_times": {"this_property": ["HSE06 single point with band energies, 2 runs (32 atoms, 18 k-points, bands at 6 k-points, spin-polarised): 18 to 23 min each on 32 vCPUs (AMD EPYC).", "PBEsol+U single point, 2 runs (32 atoms, 8 k-points, spin-polarised): 44 to 97 s each on 4 vCPUs.", "PBEsol+U single point (32 atoms, 8 k-points, spin-polarised): 1.9 min on 16 vCPUs (AMD EPYC).", "PBEsol+U search for the lowest filling of the orbitals (32 atoms, 8 k-points, spin-polarised, light settings): 9.8 min on 4 vCPUs (AMD EPYC).", "Together these used 23 vCPU-hours."]}}